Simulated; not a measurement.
{"material": "amorphous SiO₂/largely crystalline HfO₂ with an oxide layer of 75% Mo and 25% Te", "family": "dipole layers between amorphous silica and largely crystalline hafnia", "design": {"dopant": "Te", "codopant": "Mo", "share": 75}, "added_cations_1e14_per_cm2": {"Mo": 5.44, "Te": 1.81}, "method": "Learned potentials made this structure. NEP89 quenched the two films, and PET-MAD relaxed them, and then, with every mass set to 25 u, melted the middle of the stack at 5000 K, held it at 3200 K for 4.5 ps, cooled it to 1400 K in 9 ps and then to 100 K, and relaxed it. r²SCAN at 500 eV (PAW, Γ point, dipole correction) then relaxed it for up to 12 steps, towards 0.12 eV/Å. Atoms tagged 0 stayed where the potentials put them, and those tagged 2 moved as one body. The undoped stacks' and crystalline oxides' values were calculated beforehand in the DFT code, with the same PAW files. A threshold shift is the vacuum step of a blank, which is the same stack with a layer of HfO₂, less this stack's.", "check_against_measurements": "This method missed its check: for six elements, differences between mean shifts were 0.32 V off, where 0.25 was allowed and predicting no change gives 0.44. That supports a large change's direction, and not its size. The other quantities are unchecked. No measured shift was compared for Mo. No measured shift was compared for Te.", "limits": "There is no silicon channel, gate metal or fixed charge, and the layer was put at the interface by hand. The potentials have no explicit long-range electrostatics. PET-MAD's energies favour large dipoles more than r²SCAN's do, so it probably exaggerates differences between layers. The slab's free faces can set its gap. The melt's height is fixed by an assumed volume for each oxide, which the added thickness mostly repeats.", "note": "This is one small glass. Its step scatters from glass to glass by 0.6 to 1.2 V, depending on the layer, so only the mean of many is a prediction. A state's shares are as the DFT code divides it among the atoms, and another division would give other shares.", "zero_of_the_shifts": "The blank only adds HfO₂ to HfO₂, which should shift nothing, yet its vacuum step lies 0.26 ± 0.05 V from that of the stack with no layer, for an unknown cause. So the zero of these shifts is unsure by about that much, and those from the blank were mostly more negative than the measured ones.", "threshold_shift_of_all_cells_V": {"mean": -0.479, "standard_error": 0.072, "cells": 123, "mean_from_the_stack_with_no_layer": -0.195}, "r2SCAN": {"vacuum_step_hafnia_less_silica_eV": -0.776, "slab_gap_eV": 2.192, "highest_filled_state_shares": {"Si": 0.0, "O": 0.95, "Hf": 0.05, "Mo": 0.0, "Te": 0.0}, "lowest_empty_state_shares": {"Si": 0.01, "O": 0.39, "Hf": 0.02, "Mo": 0.58, "Te": 0.0}, "threshold_shift_V": -1.002, "largest_force_left_eV_per_angstrom": 0.076, "dopants": {"Mo": {"effective_coordination_number": 4.06, "oxygen_bond_angstrom": 1.794, "share_of_its_oxygens_on_Si": 0.09, "share_of_its_oxygens_on_Hf": 0.35}, "Te": {"effective_coordination_number": 3.77, "oxygen_bond_angstrom": 1.967, "share_of_its_oxygens_on_Si": 0.0, "share_of_its_oxygens_on_Hf": 0.38}}, "Si_O_Si_bridges": 47, "oxygens_on_one_Si": 2, "O_O_bonds": 0}, "structure_from_the_learned_potentials": {"cell_angstrom": [10.5, 10.5, 31.0], "elements": "Si O O Si O O O O O O O O O O Si O O O O Si O Si O Si O O O Si O O Si O Si Si O O O O O Si O O Si Si Si Si Si O O O O O O Si Si O O O Si Si Si Si O O O O O O Si Si O O O O O Hf O O Hf Hf O O O Hf Hf O Hf O Hf O O Hf O O O O O O O O O O Hf Hf O Hf O Hf Hf Hf O O Hf O O O O O O O O Hf O O O O O O Hf O O Hf O Hf Hf O Hf O Hf Hf Hf O O O Mo Mo O O O Mo O O O O O O O O O O O O Te O Te O Mo O O Mo O Mo O O", "tags": "011000001100101101111111010100100110011011101011111001101100001100000110122221121212221222111222221221211121111121112211121121211222111122212122111111111111111111111111111111", "positions_angstrom": [[5.218, 5.362, 8.193], [1.369, 6.214, 11.738], [8.06, 3.878, 9.521], [4.324, 3.213, 6.304], [1.137, 1.319, 6.12], [6.629, 0.207, 6.322], [0.399, 10.289, 8.274], [4.559, 6.758, 7.634], [3.995, 5.677, 11.842], [2.501, 1.342, 12.864], [2.836, 3.386, 5.662], [2.194, 7.564, 6.85], [0.877, 8.132, 10.075], [7.838, 1.337, 8.439], [1.571, 3.337, 9.506], [9.569, 6.109, 10.258], [4.456, 1.588, 6.432], [9.119, 9.302, 10.056], [6.527, 6.476, 11.65], [9.193, 1.547, 12.242], [5.432, 5.211, 9.754], [4.492, 9.723, 9.672], [3.849, 0.043, 10.925], [6.315, 2.343, 12.134], [0.028, 6.51, 5.701], [9.446, 10.467, 12.499], [10.154, 7.907, 7.855], [0.18, 7.02, 11.05], [5.563, 3.87, 5.428], [4.366, 4.037, 7.726], [1.542, 2.42, 12.198], [4.326, 9.26, 6.481], [7.028, 4.199, 6.129], [9.377, 4.816, 9.289], [9.844, 7.862, 12.165], [3.38, 8.829, 8.846], [7.637, 2.713, 6.338], [5.485, 8.644, 10.414], [5.166, 1.387, 12.762], [1.472, 2.885, 6.398], [2.126, 3.892, 12.523], [7.442, 8.927, 12.082], [6.13, 8.049, 11.79], [0.607, 7.782, 6.531], [2.523, 5.108, 11.544], [0.201, 0.11, 6.652], [8.973, 9.157, 11.69], [5.921, 3.921, 12.142], [0.014, 2.331, 12.747], [3.168, 6.756, 14.112], [5.268, 8.066, 13.147], [1.792, 2.91, 7.99], [9.182, 0.542, 6.341], [5.488, 5.269, 11.357], [7.872, 2.262, 9.739], [9.522, 5.233, 7.751], [6.496, 1.99, 10.554], [1.688, 2.142, 10.588], [10.381, 8.952, 9.087], [7.81, 1.194, 6.837], [5.103, 0.162, 6.874], [3.623, 8.076, 7.42], [0.072, 3.843, 9.68], [9.097, 1.732, 10.64], [5.194, 0.178, 8.482], [0.514, 9.245, 5.817], [6.644, 5.122, 7.425], [0.252, 3.848, 5.925], [9.777, 5.136, 6.164], [3.815, 0.49, 12.506], [2.533, 4.559, 9.998], [8.309, 4.967, 5.442], [1.884, 4.651, 20.035], [5.383, 8.496, 23.748], [5.384, 5.777, 23.563], [1.886, 7.031, 25.145], [1.886, 5.778, 23.563], [3.721, 1.9, 21.424], [8.907, 6.039, 21.467], [5.381, 1.776, 25.137], [7.183, 9.892, 21.906], [3.631, 0.483, 25.501], [3.519, 9.905, 21.857], [7.132, 9.614, 24.034], [0.134, 4.368, 24.051], [1.88, 3.251, 23.755], [3.404, 8.83, 20.042], [7.13, 2.923, 25.571], [8.88, 1.776, 25.139], [8.883, 3.254, 23.758], [1.716, 2.091, 19.816], [3.517, 3.45, 20.169], [7.404, 3.843, 17.951], [7.132, 8.178, 25.567], [1.876, 0.527, 23.55], [8.887, 5.782, 23.569], [8.88, 0.529, 23.55], [1.885, 8.498, 23.747], [1.833, 7.489, 19.921], [0.131, 2.922, 25.572], [5.381, 0.525, 23.549], [5.42, 9.51, 20.152], [3.633, 4.366, 24.043], [1.801, 0.78, 21.479], [0.125, 4.658, 21.902], [5.445, 5.887, 21.402], [3.635, 8.179, 25.566], [1.941, 6.104, 21.43], [7.249, 3.356, 20.117], [0.046, 3.434, 20.219], [1.661, 9.987, 19.931], [0.122, 1.951, 21.716], [5.384, 7.03, 25.146], [7.153, 4.591, 21.865], [3.642, 4.699, 21.919], [6.973, 4.559, 15.006], [7.13, 0.481, 25.506], [3.636, 5.734, 25.518], [3.864, 7.176, 21.269], [7.027, 1.887, 21.541], [5.497, 2.765, 16.463], [3.634, 9.614, 24.03], [3.671, 0.319, 18.836], [8.875, 9.886, 19.977], [7.134, 5.734, 25.524], [0.116, 9.891, 21.903], [8.884, 8.5, 23.756], [8.925, 2.16, 19.868], [8.874, 0.791, 21.421], [5.384, 3.25, 23.752], [0.141, 5.735, 25.527], [1.88, 1.776, 25.138], [5.111, 5.516, 17.191], [5.402, 0.63, 21.375], [7.279, 8.58, 20.227], [8.926, 7.368, 19.89], [0.135, 9.616, 24.032], [0.128, 0.481, 25.507], [8.886, 7.033, 25.152], [0.078, 8.578, 20.208], [7.133, 4.368, 24.049], [6.923, 8.611, 18.02], [3.631, 2.924, 25.567], [0.138, 8.179, 25.565], [3.943, 8.179, 14.518], [5.697, 7.41, 17.73], [0.148, 7.171, 21.729], [5.342, 4.316, 20.007], [0.339, 8.634, 18.007], [0.587, 4.583, 16.565], [5.76, 1.744, 19.294], [3.627, 0.869, 16.51], [8.879, 4.658, 20.008], [9.762, 7.605, 15.458], [6.003, 6.778, 19.439], [7.475, 6.351, 16.74], [1.704, 3.648, 15.699], [9.549, 4.863, 15.477], [5.163, 7.88, 15.83], [0.235, 3.67, 18.07], [6.256, 0.212, 16.949], [3.589, 9.794, 13.583], [2.232, 1.336, 17.97], [1.214, 6.173, 16.825], [8.358, 6.305, 15.073], [2.44, 8.551, 15.793], [6.346, 4.338, 16.651], [7.771, 2.087, 12.859], [3.417, 2.845, 18.152], [0.656, 8.561, 16.292], [7.096, 7.155, 21.695], [5.102, 1.241, 17.568], [4.147, 8.113, 18.188], [0.272, 10.116, 15.773]]}, "structure_after_r2SCAN": {"cell_angstrom": [10.5, 10.5, 31.0], "elements": "Si O O Si O O O O O O O O O O Si O O O O Si O Si O Si O O O Si O O Si O Si Si O O O O O Si O O Si Si Si Si Si O O O O O O Si Si O O O Si Si Si Si O O O O O O Si Si O O O O O Hf O O Hf Hf O O O Hf Hf O Hf O Hf O O Hf O O O O O O O O O O Hf Hf O Hf O Hf Hf Hf O O Hf O O O O O O O O Hf O O O O O O Hf O O Hf O Hf Hf O Hf O Hf Hf Hf O O O Mo Mo O O O Mo O O O O O O O O O O O O Te O Te O Mo O O Mo O Mo O O", "tags": "011000001100101101111111010100100110011011101011111001101100001100000110122221121212221222111222221221211121111121112211121121211222111122212122111111111111111111111111111111", "positions_angstrom": [[5.218, 5.362, 8.193], [1.396, 6.255, 11.748], [8.083, 3.896, 9.516], [4.324, 3.213, 6.304], [1.137, 1.319, 6.12], [6.629, 0.207, 6.322], [0.399, 10.289, 8.274], [4.559, 6.758, 7.634], [4.02, 5.734, 11.85], [2.516, 1.39, 12.853], [2.836, 3.386, 5.662], [2.194, 7.564, 6.85], [0.892, 8.149, 10.067], [7.838, 1.337, 8.439], [1.596, 3.375, 9.501], [9.585, 6.137, 10.262], [4.456, 1.588, 6.432], [9.129, 9.321, 10.05], [6.566, 6.522, 11.597], [9.218, 1.59, 12.227], [5.428, 5.216, 9.754], [4.49, 9.738, 9.66], [3.86, 0.097, 10.888], [6.342, 2.401, 12.117], [0.028, 6.51, 5.701], [9.485, 10.51, 12.49], [10.154, 7.907, 7.855], [0.201, 7.044, 11.05], [5.563, 3.87, 5.428], [4.366, 4.037, 7.726], [1.564, 2.469, 12.186], [4.326, 9.26, 6.481], [7.028, 4.199, 6.129], [9.396, 4.837, 9.295], [9.878, 7.906, 12.161], [3.38, 8.829, 8.846], [7.637, 2.713, 6.338], [5.508, 8.68, 10.385], [5.178, 1.464, 12.728], [1.472, 2.885, 6.398], [2.154, 3.936, 12.508], [7.476, 8.977, 12.059], [6.173, 8.092, 11.748], [0.607, 7.782, 6.531], [2.554, 5.152, 11.536], [0.201, 0.11, 6.652], [9.006, 9.202, 11.683], [5.962, 3.981, 12.14], [0.032, 2.388, 12.723], [3.357, 6.891, 14.35], [5.323, 8.126, 13.096], [1.792, 2.91, 7.99], [9.182, 0.542, 6.341], [5.512, 5.319, 11.355], [7.889, 2.281, 9.727], [9.522, 5.233, 7.751], [6.513, 2.034, 10.542], [1.722, 2.184, 10.58], [10.381, 8.952, 9.087], [7.81, 1.194, 6.837], [5.103, 0.162, 6.874], [3.623, 8.076, 7.42], [0.1, 3.882, 9.69], [9.115, 1.748, 10.624], [5.194, 0.178, 8.482], [0.514, 9.245, 5.817], [6.644, 5.122, 7.425], [0.252, 3.848, 5.925], [9.777, 5.136, 6.164], [3.838, 0.566, 12.461], [2.555, 4.605, 9.987], [8.309, 4.967, 5.442], [2.255, 5.301, 19.913], [5.755, 9.165, 23.641], [5.756, 6.446, 23.457], [2.259, 7.701, 25.038], [2.258, 6.447, 23.457], [4.099, 2.549, 21.306], [9.274, 6.695, 21.364], [5.753, 2.445, 25.03], [7.559, 10.551, 21.796], [4.004, 1.152, 25.395], [3.887, 10.554, 21.739], [7.504, 10.283, 23.927], [0.506, 5.038, 23.944], [2.253, 3.92, 23.648], [3.778, 9.477, 19.924], [7.502, 3.592, 25.464], [9.252, 2.445, 25.033], [9.255, 3.924, 23.652], [2.1, 2.737, 19.707], [3.886, 4.096, 20.057], [7.78, 4.44, 17.856], [7.504, 8.847, 25.46], [2.249, 1.197, 23.443], [9.259, 6.452, 23.463], [9.252, 1.198, 23.444], [2.257, 9.167, 23.64], [2.199, 8.147, 19.827], [0.503, 3.592, 25.466], [5.754, 1.194, 23.443], [5.801, 10.132, 20.058], [4.005, 5.035, 23.937], [2.177, 1.429, 21.373], [0.508, 5.321, 21.79], [5.818, 6.524, 21.31], [4.007, 8.849, 25.459], [2.309, 6.748, 21.318], [7.633, 4.007, 20.016], [0.42, 4.082, 20.12], [2.022, 10.65, 19.808], [0.503, 2.611, 21.612], [5.756, 7.699, 25.039], [7.536, 5.249, 21.757], [4.003, 5.346, 21.804], [7.351, 5.179, 14.899], [7.502, 1.151, 25.4], [4.008, 6.404, 25.412], [4.252, 7.812, 21.13], [7.383, 2.539, 21.424], [5.878, 3.357, 16.328], [4.006, 10.284, 23.923], [4.048, 0.922, 18.744], [9.242, 10.538, 19.877], [7.506, 6.404, 25.417], [0.492, 10.556, 21.798], [9.256, 9.17, 23.649], [9.299, 2.805, 19.778], [9.244, 1.443, 21.319], [5.756, 3.919, 23.645], [0.513, 6.405, 25.42], [2.252, 2.445, 25.031], [5.476, 6.052, 17.161], [5.775, 1.268, 21.27], [7.656, 9.228, 20.123], [9.302, 8.017, 19.795], [0.507, 10.286, 23.925], [0.5, 1.15, 25.4], [9.258, 7.702, 25.045], [0.445, 9.231, 20.125], [7.505, 5.038, 23.942], [7.302, 9.223, 17.909], [4.003, 3.593, 25.46], [0.51, 8.848, 25.459], [4.131, 8.365, 14.555], [6.101, 7.987, 17.663], [0.519, 7.826, 21.634], [5.719, 4.925, 19.92], [0.647, 9.305, 17.931], [0.93, 5.2, 16.493], [6.132, 2.329, 19.154], [4.004, 1.434, 16.424], [9.256, 5.304, 19.903], [10.078, 8.185, 15.422], [6.427, 7.342, 19.342], [7.829, 6.933, 16.654], [2.113, 4.336, 15.645], [9.921, 5.463, 15.36], [5.488, 8.311, 15.761], [0.578, 4.248, 17.966], [6.647, 0.816, 16.81], [3.647, 9.858, 13.504], [2.617, 1.935, 17.891], [1.472, 6.802, 16.842], [8.685, 6.865, 14.974], [2.765, 8.969, 15.82], [6.714, 4.928, 16.562], [7.795, 2.127, 12.84], [3.81, 3.43, 18.042], [0.964, 9.129, 16.231], [7.458, 7.816, 21.596], [5.49, 1.837, 17.445], [4.547, 8.685, 18.122], [0.686, 10.678, 15.628]]}, "run_times": ["melt and quench of 2 cells with the learned potential PET-MAD, 64 runs (174 atoms): 2,649 to 7,517 s each on 4 vCPUs (AMD EPYC, Intel Xeon).", "r²SCAN relaxation, 128 runs (174 atoms): 119 to 996 s each on 16 vCPUs (AMD EPYC, Intel Xeon).", "HSE06 single point, 4 runs (174 atoms): 611 to 1,104 s each on 16 vCPUs (AMD EPYC, Intel Xeon)."]}